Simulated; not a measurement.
{"property": "capture of carriers at a defect's level", "host": "cubic BN", "formula": "BN", "space_group": "F-43m", "defect": "Cr on a site of B", "symbol": "Cr_B", "level": "(0/-1)", "series": ["Capture at the levels of Cr_B in cubic BN", "Capture at the (0/-1) level of Cr_B in cubic BN, alone and with a neighbouring defect", "Capture at the (0/-1) level of defects on a site of B in cubic BN", "Capture at the (0/-1) level of Cr on a cation's site, in several hosts"], "method": "Every value is calculated by DFT, and not measured, in our plane-wave PAW DFT code. Each is under its method's name: the screened hybrid HSE06; DD-r²SCAN, which is r²SCAN with a share of 1/ε∞ = 0.224 of unscreened exact exchange; the middle-range hybrid HISS; or plain r²SCAN, whose gap is too narrow. The cell has 216 sites, on r²SCAN's lattice, with one mean-value k-point and smooth cutoffs centred on 480 eV (HSE06 and HISS) and 510 eV (DD-r²SCAN and r²SCAN). Each charge's start came from a search of many sites, shapes and spins in r²SCAN and HSE06. HSE06 relaxed those starts. To find two states that a downhill path joins, one charge's structure is then given the other charge and relaxed. Each method relaxed both states at those spins, and followed each along the line through the minima, with closed shells kept unpolarised. Lower electronic states were searched for at both minima's structures, and not at the other points. The points take a looser SCF tolerance than the default, which moved a test's energy by under 0.2 meV. Where the carrier leaves its orbital on the defect, the difference of the two curves is extended as a straight line. Levels have Kumagai and Oba's correction (Phys. Rev. B 89, 195205), and count from that method's own band edges. The ions beyond the cell are added, as a second vibration that a point charge displaces, to the relaxation energies, Huang–Rhys factors, light, barriers and cross-sections. Cross-sections follow Alkauskas, Yan and Van de Walle (Phys. Rev. B 90, 075202), on each method's anharmonic curves. All take HSE06's electron–phonon coupling with the bands within 26 meV of the edge, uncorrected for the cell's charge, and a point charge's Sommerfeld factor at HSE06's harmonic mean mass. That analysis is by our own code. There is no spin–orbit coupling, dispersion term, vibrational entropy or narrowing of the gap by vibrations.", "lab_check": {"result": "This kind missed most of the marks that were set before it was compared with measurements. Only its levels passed. The figures are HSE06's, mostly for Si, Ge and GaN, and no gate oxide or silicon nitride was checked.", "levels": "Passed in HSE06 and DD-r²SCAN, and missed in the other two. 55 of 57 were found, and missed by 0.13 eV on average (10% of the gap), and by up to 0.67. DD-r²SCAN's missed by 0.13, HISS's by 0.18 and r²SCAN's by 0.28. Differences within a host missed by 0.14 eV, which is 90% of their mean size, though those over 0.2 eV had the right sign in 93% of pairs. The only three in oxides (Ga₂O₃ and ZnO) were all about 0.4 eV too shallow (34 to 71% of their depth). HSE06's gaps of GaN and AlN are 8% too narrow, and the other hybrids' 5 to 16% too wide. Oxides' gaps may be further off.", "relaxation_energies": "Missed. 20 were too large by 0.17 eV on average (53% of the measured mean), as an offset and not a factor, and the other hybrids' were larger still. In GaN about 0.07 eV of that comes from how the measured ones are defined. Changes within a host were good to 28%, and those over 0.1 eV had the right sign in 96% of pairs. Ten phonon energies were 37% too low, largely as they leave out the ions beyond the cell.", "light": "Missed. All 16 energies were too low, by 0.45 eV on average (17%; DD-r²SCAN's missed by 12% and HISS's by 11%) and by up to 1.3 in ZnO, though changes over 0.2 eV within a host all had the right sign. Ten widths in GaN were within 11% on average, but their order was unreliable.", "cross_sections": "Missed badly. 30 of 44 got a value. The 16 that release under three times their relaxation energy were off by a median factor of 10, and by up to 10⁵. The other 14 were off by a median factor of about 6,000, and by up to 10¹⁰ or more, nearly all too low, as were all 7 at attractive centres.", "barriers": "Missed. The cross-sections' own had a value for only 11, which missed by 0.02 eV on average, or as much as their size. Of the 16 classical barriers on the curves, 8 were under 0.1 eV, and the rest were 0.12 to 2.3 eV. So a high barrier or a small cross-section here doesn't show that the real capture is slow."}, "known_error": "A random sample, of 69 levels of 25 defects, was repeated in HSE06 in a cell about twice as large, at one k-point. In gaps over 2 eV the levels moved by 0.3% of the gap on average, the relaxation energies by 1.5% of their mean and the barriers by 5% of theirs. In narrower gaps those were 1.3%, 7% and 27%, the last mostly in a few cases. Cross-sections typically moved under twofold, but at worst by over 10⁵ (in Ge). By the later, fuller set of those repeats, about one in nine distances between the minima, and one in seven Huang–Rhys factors, moved by 10% or more. Searching 26 crossings in all coordinates changed their barriers by about 20% of their mean, and lowered 5 by over 0.1 eV. In a small cell, VASP's HSE06 repeated 172 sums of the two relaxation energies to 0.3% of their mean in the wider gaps, and to 0.5% in the narrower. In one more it ended in another electronic state, and was 55% higher. A barrier that rests on an extended curve is rough. Searching 47 defects again, with three times the random moves, found a state that was over 0.1 eV lower at 5 of their 154 stable charges (3%), all in oxides.", "definitions": "Q is the mass-weighted distance along the straight line from the higher charge's minimum (x = 0) to the lower's (x = 1). A charge's relaxation energy is its energy at the other's structure above its own minimum. Its phonon energy is from the cell's curvature along Q about that minimum, and its Huang–Rhys factor counts the phonons in its relaxation. A barrier on the curves is the least classical energy at which the two states meet, with the carrier at its band's edge. Tunnelling or a crossing off the line can make a real activation energy far lower, and a repulsive centre's field adds to it. Marcus's is (released − λ)²/4λ, for the mean relaxation energy λ, where the two are within twofold. A capture is inverted if it releases more than the final charge's relaxation energy. Light's energies are vertical ones, between the level and that band's edge. They're given where they lie in the gap and both charges keep the carrier on the defect, and don't show that it glows. A width is at half height, for a Gaussian. It takes one vibration along the line for all those in the cell, and so is narrower than they would give wherever soft and stiff ones both take part. A cross-section is for direct capture by many phonons alone, into one final structure, and is the coefficient over √(3kT/m), with the density-of-states mass. It leaves out capture through excited or hydrogen-like states, other vibrations, Auger capture and light, so a real one can be far larger. The carrier is taken to be in its band, though many oxides trap holes by themselves. A host's atom between the sites, with an empty site beside it, has sometimes just swung aside by about 1 Å, with its bonds whole. A small v is a vacancy.", "notes_with_values_in_HSE06_unless_they_name_another_method": ["Some of these results are doubtful; see the notes after them."], "band_gap_eV": {"HSE06": 5.79, "DD-r²SCAN": 6.68, "HISS": 6.65, "r²SCAN": 5.0}, "level_above_valence_band_eV": {"HSE06": 4.29, "DD-r²SCAN": 4.71, "HISS": 4.64, "r²SCAN": 3.9}, "distance_between_the_minima_u½Å": {"HSE06": 0.95, "DD-r²SCAN": 0.96, "HISS": 0.96, "r²SCAN": 0.9}, "longest_move_of_an_atom_Å": {"HSE06": 0.1, "DD-r²SCAN": 0.11, "HISS": 0.1, "r²SCAN": 0.1}, "part_of_each_relaxation_energy_from_ions_beyond_the_cell_eV": 0.15, "states": [{"charge": 0, "net_spin_μB": 3, "structure_in_HSE06": "One Cr lies on a 4-fold site of B, with 4 N at 1.81 to 1.82 Å.", "relaxation_energy_eV": {"HSE06": 0.56, "DD-r²SCAN": 0.6, "HISS": 0.62, "r²SCAN": 0.52}, "phonon_energy_meV": {"HSE06": 62, "DD-r²SCAN": 64, "HISS": 65, "r²SCAN": 61}, "Huang_Rhys_factor": {"HSE06": 7.6, "DD-r²SCAN": 8.0, "HISS": 8.2, "r²SCAN": 6.9}}, {"charge": -1, "net_spin_μB": 4, "structure_in_HSE06": "One Cr lies on a 4-fold site of B, with 4 N at 1.85 to 1.86 Å.", "relaxation_energy_eV": {"HSE06": 0.54, "DD-r²SCAN": 0.6, "HISS": 0.61, "r²SCAN": 0.5}, "phonon_energy_meV": {"HSE06": 61, "DD-r²SCAN": 65, "HISS": 65, "r²SCAN": 62}, "Huang_Rhys_factor": {"HSE06": 7.3, "DD-r²SCAN": 7.8, "HISS": 8.0, "r²SCAN": 6.6}}], "electron_capture": {"reaction": "Cr_B(0) + e⁻ → Cr_B(-1)", "centre": "neutral", "energy_released_eV": {"HSE06": 1.5, "DD-r²SCAN": 1.96, "HISS": 2.01, "r²SCAN": 1.1}, "barrier_rests_on_an_extended_curve_in": "DD-r²SCAN and r²SCAN", "Marcus's_barrier_eV": {"HSE06": 0.41, "DD-r²SCAN": 0.78, "HISS": 0.8, "r²SCAN": 0.17}, "emitted_light_eV": {"HSE06": 0.96, "DD-r²SCAN": 1.37, "HISS": 1.41, "r²SCAN": 0.59}, "its_width_at_0_K_eV": {"HSE06": 0.51, "HISS": 0.54}, "absorbed_light_that_frees_the_carrier_eV": {"HSE06": 2.06, "DD-r²SCAN": 2.57, "HISS": 2.63, "r²SCAN": 1.61}, "direct_multiphonon_cross_section_at_300_K_cm²": {"HSE06": 4.6e-17, "DD-r²SCAN": 1.3e-18, "HISS": 6.1e-19, "r²SCAN": 1.1e-15}, "its_range_among_the_hybrids_in_decades": 1.9, "in_HSE06": {"coupling_eV_per_u½Å": 0.11, "coupling_taken_at": "Cr_B(-1)", "Sommerfeld_factor_at_300_K": 1.0, "coefficient_at_300_K_cm³_per_s": 8.4e-10, "cross_section_cm²": {"150 K": 5e-17, "450 K": 5.8e-17}, "its_activation_energy_near_300_K_eV": 0.01}}, "hole_capture": {"reaction": "Cr_B(-1) + h⁺ → Cr_B(0)", "centre": "attractive", "energy_released_eV": {"HSE06": 4.29, "DD-r²SCAN": 4.71, "HISS": 4.64, "r²SCAN": 3.9}, "barrier_rests_on_an_extended_curve_in": "HSE06, DD-r²SCAN, HISS and r²SCAN", "barrier_on_the_curves_eV": {"HSE06": "over 2.5", "DD-r²SCAN": "over 2.5", "HISS": "over 2.5", "r²SCAN": "over 2.5"}, "Marcus's_barrier_eV": {"HSE06": "over 2.5", "DD-r²SCAN": "over 2.5", "HISS": "over 2.5", "r²SCAN": "over 2.5"}, "emitted_light_eV": {"HSE06": 3.73, "DD-r²SCAN": 4.11, "HISS": 4.02, "r²SCAN": 3.38}, "its_width_at_0_K_eV": {"HSE06": 0.53, "DD-r²SCAN": 0.54, "HISS": 0.55, "r²SCAN": 0.51}, "absorbed_light_that_frees_the_carrier_eV": {"HSE06": 4.83, "DD-r²SCAN": 5.31, "HISS": 5.25, "r²SCAN": 4.4}, "doubts_on_the_cross_section": "In HSE06 the capture releases over three times its relaxation energy, where one vibration gives far too little, and other routes usually take over. An attractive centre often captures much faster through its hydrogen-like states.", "direct_multiphonon_cross_section_at_300_K_cm²": {"HSE06": "under 1e-24", "DD-r²SCAN": "under 1e-24", "HISS": "under 1e-24", "r²SCAN": "under 1e-24"}, "in_HSE06": {"coupling_eV_per_u½Å": 0.012, "coupling_taken_at": "Cr_B(0)", "Sommerfeld_factor_at_300_K": 16.0}}, "agreement_between_methods": {"the_level_lies": {"in the gap's upper half": "HSE06, DD-r²SCAN, HISS and r²SCAN"}, "the_lower_barrier_on_the_curves_is": {"the electron's": "HSE06, DD-r²SCAN, HISS and r²SCAN"}, "the_electron's_capture_is": {"inverted": "HSE06, DD-r²SCAN, HISS and r²SCAN"}, "the_hole's_capture_is": {"inverted": "HSE06, DD-r²SCAN, HISS and r²SCAN"}, "range_of_λ_among_the_hybrids_as_percent_of_its_mean": 11}, "atoms_in_HSE06": {"orbital_that_takes_the_carrier": "By Löwdin's projections at x = 0.5 and one k-point, which can make like atoms differ, it has 58% on Cr1 (mostly d), 11% on N4 (mostly p) and 9% on N3 (mostly p), and 1% on the half of the atoms that is furthest from the defect.", "bonds_and_near_distances_that_change_most_Å_from_0_to_-1": ["B2–N4 1.533 → 1.483", "N3–B1 1.534 → 1.483", "N1–Cr1 1.808 → 1.854", "N2–Cr1 1.808 → 1.854", "N4–Cr1 1.819 → 1.857", "N3–Cr1 1.819 → 1.850"], "columns": "atom | place at x = 0, in Å from the defect's middle | move to x = 1, in Å | moments at x = 0 and 1, in μB | Bader charges likewise", "nearest_atoms": ["Cr1 | 0.00 0.00 0.00 | 0.00 -0.09 0.00 | 2.51 3.11 | 1.59 1.34", "N1 | 1.09 0.94 1.09 | -0.01 0.01 -0.01 | 0.07 0.08 | -2.13 -2.22", "N2 | -1.09 0.94 -1.09 | 0.01 0.01 0.01 | 0.07 0.08 | -2.13 -2.21", "N3 | 1.02 -1.11 -1.02 | 0.06 -0.02 -0.06 | 0.03 0.07 | -2.07 -2.21", "N4 | -1.02 -1.11 1.02 | -0.07 -0.03 0.07 | 0.03 0.08 | -2.08 -2.22", "B1 | 1.84 -0.11 -1.84 | 0.01 0.00 -0.01 | 0.01 0.03 | 2.23 2.25", "B2 | -1.84 -0.11 1.84 | -0.01 -0.01 0.01 | 0.01 0.03 | 2.23 2.25"]}, "curves_in_HSE06": {"columns": "x | Q in u½Å | the cell's energy in eV above its own minimum, of Cr_B(0) | of Cr_B(-1). Brackets mark a point that the curve leaves out, as one charge's electrons are changing their state there or before it, and a dash one that wasn't obtained.", "points": ["-2.55 | -2.41 | 2.600 | (4.525)", "-1.87 | -1.76 | 1.399 | 3.036", "-1.22 | -1.15 | 0.599 | 1.856", "-0.59 | -0.55 | 0.139 | 0.966", "0.00 | 0.00 | 0.000 | 0.390", "0.25 | 0.24 | 0.025 | 0.221", "0.50 | 0.47 | 0.102 | 0.099", "0.75 | 0.71 | 0.230 | 0.025", "1.00 | 0.95 | 0.409 | 0.000", "1.59 | 1.51 | 1.042 | 0.143", "2.22 | 2.09 | (1.593) | 0.604", "2.84 | 2.69 | – | 1.403", "3.50 | 3.31 | – | 2.601"]}, "host_crystal": {"primitive_cell_Å": ["1.8049 -1.8049 0.0000", "-1.8049 0.0000 -1.8049", "1.8049 1.8049 0.0000"], "supercell_matrix": [[-3, 0, 3], [-3, 0, -3], [-3, -6, -3]], "nearest_image_Å": 10.8, "means_over_directions_in_r²SCAN": {"optical_permittivity": 4.46, "static_permittivity": 6.93, "mean_longitudinal_optical_phonon_meV": 161}, "masses_of_one_band_and_valley_in_HSE06": {"electron": {"density_of_states": 0.41, "harmonic_mean": 0.37}, "hole": {"density_of_states": 1.0, "harmonic_mean": 0.49}}}, "notes_on_the_results": {"notes_with_values_in_HSE06_unless_they_name_another_method": ["In DD-r²SCAN and r²SCAN the carrier changes its orbital on the defect between the minima. The curves keep to one orbital, so barriers beyond that change are less sure."]}, "run_times": ["HSE06 relaxation and search for lower electronic states in our DFT code, 3 runs (216 atoms): 37 to 70 s each on one H100.", "HSE06 in our DFT code: both charges' relaxations, the points of both curves, and the searches for lower electronic states (216 atoms): 274 s on one H100.", "HSE06 relaxation of the perfect supercell, and band edges in the primitive cell, in our DFT code (216 atoms): 10 s on one H100.", "HSE06 electron–phonon couplings with the band edges in our DFT code (216 atoms): 119 s on one H100.", "DD-r²SCAN in our DFT code: both charges' relaxations, the points of both curves, and the searches for lower electronic states (216 atoms): 356 s on one H100.", "DD-r²SCAN relaxation of the perfect supercell, and band edges in the primitive cell, in our DFT code (216 atoms): 12 s on one H100.", "HISS in our DFT code: both charges' relaxations, the points of both curves, and the searches for lower electronic states (216 atoms): 380 s on one H100.", "HISS relaxation of the perfect supercell, and band edges in the primitive cell, in our DFT code (216 atoms): 22 s on one H100.", "r²SCAN in our DFT code: both charges' relaxations, the points of both curves, and the searches for lower electronic states (216 atoms): 1,187 s on 32 vCPUs (AMD EPYC 9755).", "r²SCAN relaxation of the perfect supercell, and band edges in the primitive cell, in our DFT code (216 atoms): 12 s on 32 vCPUs (AMD EPYC 9755)."]}